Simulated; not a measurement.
{"formula": "RbNaCdTe2", "space_group": "I-4m2", "property": "spin–orbit splittings at the band edges", "method": {"name": "r²SCAN with spin–orbit coupling", "program": "dft", "known_error": "In our tests on 11 semiconductors with no atom heavier than tellurium, r²SCAN's split-off energies were typically 5% under the measured ones (in Carrier and Wei, arXiv:cond-mat/0403409), while its gaps are usually too narrow, and its spin splittings have had only one test against measurement (Sakano et al., arXiv:1205.3005)."}, "notes": ["The bands, and so the gap, were made self-consistent with spin–orbit coupling, with no atom moved.", "Coordinates of k are in the reciprocal axes of the conventional cell.", "The remaining notes are on the crystal's structure and ground state.", "The gap in r²SCAN+rVV10 is typically 20 to 30% too narrow, by our tests.", "With spin–orbit coupling a gap in r²SCAN+rVV10 is usually too narrow, so it needn't be nearer the real one than the gap without."], "values": {"r²SCAN_gap_without_the_coupling_eV": 1.57, "r²SCAN_gap_with_the_coupling_eV": 1.4, "valence_top_at": "near k = (0.01, 0.01, 0)", "conduction_bottom_at": "Γ", "valence_split_off_energy_eV": 0.74, "valence_spin_splitting_meV": 7, "valence_spin_splitting_coefficient_α_eV_Å": 0.14, "conduction_spin_splitting_meV": 0, "conduction_spin_splitting_coefficient_α_eV_Å": 0.24}, "structure": {"cell": {"a": 4.712, "c": 15.343}, "sites": [["Rb", "2a", 0, 0, 0], ["Na", "2c", 0, 0.5, 0.25], ["Cd", "2d", 0, 0.5, 0.75], ["Te", "4e", 0, 0, 0.3651]], "relaxed_in": "r²SCAN+rVV10", "starting_structure": "a calculated one from the Alexandria database"}, "ground_state": {"method": "r²SCAN+rVV10", "program": "dft", "energy_above_hull_meV_per_atom": 10, "magnetic_order": "none"}, "notes_on_the_results": {"notes": ["Without the coupling, the valence edge at Γ has three levels within 289 meV. With it, the second pair of levels there lies 224 meV lower than the first, and the third 886 meV lower. That fits one threefold level which the crystal field has split, with a split-off energy of 741 meV, though the levels' orbitals weren't examined.", "Without the coupling, the conduction edge isn't a threefold level that lies clear of the other bands, so it gets no split-off energy.", "Spins at the valence edge: the band's two branches lie 7.5 meV apart. The edge lies 0.026 Å⁻¹ from Γ, where time reversal makes them meet, and 1.6 meV higher than the band there. Near Γ they part by 2αk, with a linear coefficient α of 0.14 eV Å across [0 0 1] and next to nothing along it. The spins turn the opposite way to k as k goes round the point, in Dresselhaus's pattern. Their component along any one axis makes up at most 50% of their squared length, with each direction of k weighted by its splitting squared. Rashba's pattern makes up 0% of the spins' squared length, with the same weights.", "Spins at the conduction edge: the band's two branches lie within 1 meV of each other. Near Γ they part by 2αk, with a linear coefficient α of 0.24 eV Å across [0 0 1] and next to nothing along it. The spins turn the opposite way to k as k goes round the point, in Dresselhaus's pattern. Their component along any one axis makes up at most 50% of their squared length, with each direction of k weighted by its splitting squared. Rashba's pattern makes up 0% of the spins' squared length, with the same weights."]}, "run_times": {"this_property": ["r²SCAN single point, 2 runs (5 atoms): 11 s (75 k-points) and 14 s (243 k-points) on 4 vCPUs (Intel Xeon).", "r²SCAN single point with band energies, 2 runs (5 atoms, 75 k-points): 8 s (bands at 3 k-points) and 15 s (bands at 54 k-points) on 4 vCPUs (Intel Xeon).", "r²SCAN+SOC single point with band energies (5 atoms, 75 k-points, with a search for the band edges over many further k-points): 18 s on 16 vCPUs (Intel Xeon).", "Together these used 8.0 vCPU-minutes."]}}